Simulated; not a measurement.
{"formula": "CeOsSi", "space_group": "P4/nmm", "property": "optical response and colour of a metal", "method": {"name": "r²SCAN", "program": "dft", "known_error": "In our tests on 21 metals, its reflectance near 633 nm missed the measured one by 4 percentage points in the median, but by 19 to 28 in copper, TiN and AuAl₂, and in an earlier test by 38 in VN."}, "notes": ["The spectrum is that of independent particles, without local fields or spin–orbit coupling. The free electrons' damping isn't calculated, but taken as 0.1 eV. The transitions between bands are smeared by 0.1 eV, and their lifetimes, which would smooth peaks and dips, are left out.", "A reflectance is a flat surface's at normal incidence, and the colour is that of its mirror reflection in daylight. They and ε are means over polarisations. The film is free-standing and has that mean ε, and the sunlight is AM1.5G. The sphere is far smaller than the wavelength, and a value for a range is a mean over photon energy. The dip is the lowest clear local minimum from 390 to 750 nm, and its place is only rough.", "These are the figures of the magnetic order that is given, and can change much with that order. The plasma energy and colour can be far off if the moments are false. Correlation, which makes the electrons of a narrow f band heavier, is left out, so the real plasma energies are probably lower. r²SCAN misplaces the f levels of Ce, so the transitions from or to them are unreliable.", "The lowest plasmon is taken as the first energy at which ε₁ rises through zero with an ε₂ under 2, or under 5 if that zero is sharp. The strongest peak of energy loss can lie far higher. Over 8 eV ε₁ often grazes zero, so the plasmon can be many eV wide, and another zero could have counted. Its energy hasn't been tested against measurement.", "The remaining notes are on the crystal's structure and ground state.", "A real form can lie above another if it is made at high pressure or temperature. DFT can also misrank two forms, as r²SCAN puts rutile above anatase, and hcp Co above bcc.", "r²SCAN leaves the 4f electron of trivalent Ce at the Fermi level, which can make an insulator a metal. A partly filled 4f shell has several states in r²SCAN, and a calculation can end in one that is up to 0.1 eV per atom above the lowest.", "r²SCAN can give a metal moments that are too large, or that the real one lacks, and can choose the wrong order."], "caution": "The crystal's structure or ground state is in some doubt; see the notes after the results.", "values": {"unscreened_plasma_energy_of_free_electrons_eV": 2.23, "least_unscreened_plasma_energy_over_polarisations_eV": 1.98, "polarisation_of_plasmon_and_onset": "across c", "lowest_plasmon_eV": 16.45, "interband_onset_eV": null, "reflectance_percent": {"450 nm": 44, "550 nm": 41, "633 nm": 46, "650 nm": 47}, "permittivity_at_633_nm": {"ε1": 3.3, "ε2": 15}, "dip_in_reflectance": {"wavelength_nm": 510, "reflectance_percent": 40}, "interband_ε2": {"0.5 eV": 42, "0.75 eV": 37, "1 eV": 27, "1.25 eV": 31, "1.5 eV": 20, "2 eV": 14, "3 eV": 15, "5 eV": 11}, "colour_CIELAB": {"L*": 71, "a*": 5, "b*": -2, "C*": 6}, "sunlight_absorbed_by_an_opaque_piece_percent": 50, "daylight_through_a_10_nm_film_percent": 33, "width_of_hyperbolic_range_eV": 0.0, "absorption_of_a_small_sphere_in_water_um2_per_um3": {"400 to 700 nm": 14, "700 to 1350 nm": 5.9}, "mean_interband_ε2_from_800_to_2500_nm": 31}, "structure": {"origin_choice": 2, "cell": {"a": 4.215, "c": 6.901}, "sites": [["Ce", "2c", 0.25, 0.25, 0.3181], ["Os", "2a", 0.75, 0.25, 0], ["Si", "2c", 0.25, 0.25, 0.8224]], "relaxed_in": "r²SCAN", "starting_structure": "a measured one from the Crystallography Open Database"}, "ground_state": {"method": "r²SCAN", "program": "dft", "energy_above_hull_meV_per_atom": 19, "magnetic_order": "antiferromagnetic", "kind_of_order_is_decided_in_this_method": false}, "notes_on_the_results": {"notes": ["The free electrons' plasma energy is 2.23 eV (2.4 across c and 2.0 along c). The plasmon is given for light polarised across c, where the crystal conducts best. That polarisation's ε₁ first rises through zero at 0.51 eV, but with an ε₂ of 37 that is too damped to count as a plasmon. The lowest zero that is sharp, or has little loss, is the plasmon at 16.45 eV.", "Up to 8 eV, the mean ε₂ of the transitions between bands has local peaks of 16 at 2.9 eV and 11 at 5.0 eV. For light polarised across c, the ε₂ of the transitions between bands is already over 1 at 0.3 eV, the lowest energy that is looked at, so no onset is given. A clear window, in which it stays under 1 just above the plasmon, is looked for only where the plasmon lies under 5 eV.", "Between 0.5 and 5 eV, a small sphere of it in water absorbs with its most prominent peak at 4.40 eV, where its cross-section for each volume is 40 μm² per μm³ and ε is 0.93 + 7.9i for the polarisation that absorbs most. The sphere's plasmon needs ε₁ near −3.5 and a small ε₂.", "From 5.17 eV to 6.14 eV, ε₁ is negative for one polarisation and positive for another, and that is the widest of several such stretches. But to count as hyperbolic it has to be larger in size than ε₂ in both, and no such range is 0.05 eV wide. Within that stretch it comes nearest at 5.52 eV, where ε is −2.3 + 11i across c and 2.0 + 9.6i along c.", "The remaining notes are on the crystal's structure and ground state.", "The crystal lies 19 meV per atom above another structure of this formula, one from Alexandria in space group Pnma.", "The magnetic order is undecided, since the lowest states are too close to rank with confidence."]}, "run_times": {"this_property": ["r²SCAN single point with independent-particle optics (12 atoms, 392 k-points, 139 empty bands, spin-polarised): 22 min on 16 vCPUs (AMD EPYC)."]}}